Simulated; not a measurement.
{"material": "amorphous Ge₆₀Bi₃₄Si₆ oxide", "nominal_atomic_percent": {"Bi": 12.01, "Ge": 21.2, "O": 64.66, "Si": 2.12}, "how_its_cells_were_made": "The learned potential PET-MAD-S 1.6 cooled 6 melts of about 99 atoms (starting temperature 3400 to 4100 K) at 75 to 91 K/ps, with its pressure corrected to DFT's, to 45% of their starting temperature, and then to 300 K in a few ps. VASP, in r²SCAN+rVV10 without spin, then relaxed each glass's atoms and volume at 0 K. Springs kept the hot anions from pairing. So fast a quench leaves more disorder than a real glass has, and the composition may really crystallise or unmix.", "cells": 6, "density": {"method": "The volume that VASP's r²SCAN+rVV10 gave after the learned potential's quench.", "known_error": "It was 4% from the measured density (root mean square) in 45 oxide glasses and dense films.", "g_per_cm3": 5.78}, "thermal_conductivity": {"method": "Calculated by the harmonic theory of Allen and Feldman, in r²SCAN+rVV10 without spin, by our plane-wave PAW DFT code. That relaxed each cell's atoms again at its volume, to 0.003 eV/Å, and found its force constants by perturbation theory, at 500 eV and Γ. They were interpolated to 4×4×4 wavevectors, with the long-ranged forces of the Born charges. A mode's diffusivity sums its couplings to the others by the heat flux, and we gave that sum's delta function a Gaussian's standard deviation of 1 to 1.1 meV, which is four spacings of the lower half of the modes. The modes have Bose–Einstein statistics, and the structure is frozen at every temperature. Anharmonicity, the long free paths of sound waves, any electrons' heat and a film's interfaces are left out.", "known_error": "It usually reads low, and it failed its check on films. For about 55 bulk oxide glasses at room temperature, it gave a median 0.8 of the measured value, and 0.65 to 1.1 for eight in ten. About a quarter of those were measured as diffusivities, which we multiplied by our own heat capacities. For 19 oxide and nitride films the median was 0.8 too, but that range was 0.5 to 1.6, and it predicted the changes between one laboratory's films no better than assuming none. In–Zn and In–Ga–Zn oxides read 0.45 to 0.75, and no oxide of Hf or Zr could be checked. Other temperatures are nearly unchecked, and the cold values can be much lower still, as Si₃N₄'s was at 100 K.", "numerical_tests": "In tests on three to fourteen oxide cells each, other k-points, a higher cutoff or HSE06 moved the value at 300 K by under 2%. Twice the atoms moved Al₂O₃'s by 2%, and SiO₂'s by −1 ± 8%. VASP's force constants, with our own sum, agreed within 3% in two cells.", "cautions": ["Some of these results are doubtful; see the notes after them."], "at_300_k_w_per_m_k": 0.492, "its_standard_error_over_the_cells": 0.02, "by_cell_at_300_k_w_per_m_k": {"1": 0.459, "2": 0.557, "3": 0.511, "4": 0.464, "5": 0.45, "6": 0.509}, "thermal_diffusivity_at_300_k_mm2_per_s": 0.239, "by_temperature_w_per_m_k": {"100 K": 0.294, "150 K": 0.375, "200 K": 0.428, "250 K": 0.465, "300 K": 0.492, "400 K": 0.526, "500 K": 0.546, "600 K": 0.558}, "notes_on_the_results": {"cautions": ["In cells 3 and 4, some interpolated modes away from Γ are imaginary, and are left out."]}}, "minimum_thermal_conductivity": {"method": "Cahill and Pohl's formula, for comparison, with the speeds of sound from Voigt's averages of VASP's r²SCAN+rVV10 elastic constants. For those a learned potential proposed how the ions follow a strain.", "known_error": "For about 75 oxides and nitrides, the value at 300 K was a median 1.0 times the measured one, and 0.7 to 1.6 for eight in ten. Such cells' Young's moduli average about a fifth under the measured ones, so the speeds are probably a tenth low.", "longitudinal_and_transverse_speeds_km_per_s": [3.35, 1.9], "at_300_k_w_per_m_k": 0.63, "at_high_temperature_w_per_m_k": 0.66}, "thermodynamics": {"method": "Our harmonic sums over the same r²SCAN+rVV10 modes of our DFT code, at constant volume.", "known_error": "They weren't checked against measurements. They leave out anharmonicity, expansion, the glass transition and the configurational entropy.", "heat_capacity_j_per_g_k": {"100 K": 0.168, "150 K": 0.235, "200 K": 0.286, "250 K": 0.325, "300 K": 0.356, "400 K": 0.397, "500 K": 0.423, "600 K": 0.439}, "vibrational_entropy_at_300_k_j_per_k_and_mole_of_atoms": 21.9, "zero_point_energy_mev_per_atom": 71.3}, "vibrations": {"method": "Our sums over the same harmonic r²SCAN+rVV10 modes and Allen–Feldman diffusivities of our DFT code, with the cells pooled. A participation ratio is 1 where all atoms share a mode's energy equally.", "known_error": "They weren't checked against measurements. In four cells of various glasses, VASP's wavenumbers agreed within about 5 cm⁻¹ (root mean square). So small a cell describes the lowest band poorly, and overstates a localised mode's participation ratio.", "columns": ["per cent of the modes", "their mean diffusivity in mm²/s", "per cent of the conductivity at 300 K", "their mean participation ratio at Γ", "per cent of the infrared intensity at Γ, by the Born charges of every cell"], "by_wavenumber_per_cm": {"0 to 100": [14.7, 0.378, 31.4, 0.22, 1.6], "100 to 200": [17.6, 0.27, 25.8, 0.39, 4.9], "200 to 300": [16.1, 0.238, 19.4, 0.38, 10.5], "300 to 400": [11.7, 0.194, 10.3, 0.3, 12.9], "400 to 500": [8.7, 0.152, 5.2, 0.18, 10.3], "500 to 600": [8.0, 0.121, 3.2, 0.15, 10.5], "600 to 700": [5.0, 0.071, 1.0, 0.08, 8.1], "700 to 800": [7.1, 0.122, 1.8, 0.11, 19.2], "800 to 900": [6.9, 0.135, 1.6, 0.11, 13.0], "900 to 1000": [3.2, 0.076, 0.3, 0.05, 6.4], "1000 to 1100": [1.0, 0.043, 0.0, 0.03, 2.4], "1100 to 1200": [0.1, 0.034, 0.0, 0.02, 0.3]}}, "dielectric_response": {"method": "Perturbation theory in r²SCAN+rVV10 by our DFT code, on a shifted 2×2×2 mesh, with the ions' part from the harmonic modes at Γ. One soft mode can dominate that part in a cell, so these are medians over every cell.", "known_error": "These weren't themselves checked against measurements. In 356 oxide cells both constants were a median 2% above those of a method in VASP, whose static constant erred by about 25% against measured oxides. That one was 1.6 to 1.8 times too high for five of nine films with much La or Zr, and only 0.4 to 0.6 of the four highest measured constants, those of Nb₂O₅, SrTa₂O₆, LaLuO₃ and a bismuth borate.", "electronic_dielectric_constant": 3.62, "static_dielectric_constant": 13.2, "mean_born_charges_e": {"Bi": 3.91, "Ge": 3.52, "O": -1.98, "Si": 3.43}}, "run_times": ["r²SCAN+rVV10 relaxation, perturbation theory with a field and Allen–Feldman sums in our DFT code, 6 runs (99 atoms): 635 to 785 s each on 16 vCPUs (AMD EPYC)."]}